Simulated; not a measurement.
{"formula": "NiTe", "space_group": "R3m", "property": "orbital make-up of the electronic states", "method": {"name": "r²SCAN, with Löwdin's projections of the states", "program": "our DFT code", "known_error": "In our tests on 61 crystals, our DFT code and VASP agreed within 0.05 eV on a centre and 1 point on a share nine times in ten, but another choice of orbitals often changes a share by 10 to 60% of itself, and typically moves a centre by 0.1 eV, or by 0.3 for an early metal's d and 0.7 for a metal's p."}, "notes": ["Our DFT code projects the states on free atoms' orbitals, made orthogonal by Löwdin's method, and our own script averages over energy, so counts and shares are approximate.", "A shell's centre is the mean energy of the middle 80% of its filled states, over all its element's atoms, and its marks are the means around their 10% and 90% points. Its count includes its share of the bonds, so a formally empty shell has one too.", "Energies are from the Fermi level, and states are counted down to −12 eV, or −17 for Te 5s and Te 5p. A shell may have gaps between its marks, so its centre is a mean and needn't be a level. Weight in a distant band can pull a mark far out, and the centre too.", "Densities of states are of both spins, and are converged to about 5%, except beside narrow peaks and in dips. Those at the Fermi level are averaged over about 0.1 eV, so beside a steep edge they take in its tail.", "The rest of the states lies in shells that aren't named, such as most elements' outer s, or in no orbital, as between the atoms. Most metals' empty p shells aren't projected on, so their neighbours' counts and shares take in part of that weight.", "These states are calculated without spin–orbit coupling, which would split Te 5p."], "values": {"filled_shells": {"Ni 3d": {"electrons_per_atom": 8.9, "centre_eV": -2.22, "lower_mark_eV": -3.9, "upper_mark_eV": -1.1}, "Te 5s": {"electrons_per_atom": 1.8, "centre_eV": -12.3, "lower_mark_eV": -13.5, "upper_mark_eV": -8.0}, "Te 5p": {"electrons_per_atom": 4.3, "centre_eV": -4.2, "lower_mark_eV": -6.5, "upper_mark_eV": -1.2}}, "states_at_the_fermi_level_per_eV_per_atom": 0.53, "mean_states_per_eV_per_atom_in_ranges_from_the_fermi_level": {"−1.5 to 0 eV": 0.71, "−0.3 to 0 eV": 0.41, "0 to 0.3 eV": 0.66, "0 to 1.5 eV": 0.61}, "shares_at_the_fermi_level_percent": {"Ni 3d": 52, "Te 5p": 39, "Te 5s": 3, "the rest": 5}, "states_at_the_fermi_level_per_eV_per_atom_of_its_element": {"Ni 3d": 0.55, "Te 5s": 0.037, "Te 5p": 0.41}}, "structure": {"cell": {"a": 10.474, "c": 3.623}, "sites": [["Ni", "9b", 0.0823, 0.9177, 0], ["Te", "9b", 0.2196, 0.7804, 0.1511]], "relaxed_in": "r²SCAN", "starting_structure": "a calculated one from the Open Quantum Materials Database"}, "ground_state": {"method": "r²SCAN", "program": "our DFT code", "energy_above_hull_meV_per_atom": 4, "magnetic_order": "none"}, "notes_on_the_results": {"notes": ["Within 1.5 eV of the Fermi level the density of states, per eV and atom and averaged over about 0.1 eV, is highest (2.00) at the lower end of that range. Within 1.5 eV of the Fermi level it is lowest (0.37) at −0.20 eV."]}, "run_times": {"this_property": ["Our DFT code, r²SCAN single point with density of states (6 atoms, 11×11×11 k-mesh, 20×20×20 k-mesh for the density of states): 60 s on 16 vCPUs (Intel Xeon)."]}}